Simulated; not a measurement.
{"formula": "RhZn6", "space_group": "Cmmm", "property": "relaxed structure and formation energy", "method": {"name": "r²SCAN", "program": "dft", "known_error": "On alloys and other crystals with few anions or none in our tests, it missed measured formation enthalpies by 0.05 eV per atom and volumes by 1.5% on average. Its competing phases and elements may have used any of our builds. Put on one zero, their energies agreed within 0.13 meV per atom in nine of ten, but about one magnetic run in fifty ended in another state."}, "notes": ["A learned potential took the relaxation's first steps, and DFT finished it. No distortion of lower symmetry was looked for, except any that an order of spins or orbitals brings, so the crystal may be unstable against one.", "The hull is built from a list of measured and predicted phases of these elements, in the same method. Most of those were relaxed by a learned potential and then loosely by DFT, which in a few left the potential's cell as it was.", "In our tests the cohesive energies of 22 transition metals missed by 0.4 eV per atom on average, and a compound carries its elements' errors in proportion.", "The states at the Fermi level are averaged over about 0.1 eV.", "A label such as Zn1 counts that element's sites, in the structure's order.", "The formation energy is relative to fcc Rh and hcp Zn.", "Our list of phases has no other structure of this formula, so none was compared."], "values": {"formation_energy_eV_per_atom": -0.217, "energy_above_hull_meV_per_atom": 40, "cohesive_energy_eV_per_atom": 2.26, "band_gap_eV": 0.0, "states_at_fermi_level_per_eV_per_atom": 0.34, "unenhanced_sommerfeld_coefficient_mJ_per_K2_per_mol_of_atoms": 0.79, "density_g_per_cm3": 7.97, "volume_Å3_per_atom": 14.75, "magnetic_order": "none", "dimensions_of_bonding": 3, "is_polar": false, "nearest_neighbours_Å": {"Rh–Zn": 2.58, "Zn–Zn": 2.58}, "neighbours": {"Rh": "12 Zn (4 at 2.58, 4 at 2.62 and 4 at 2.78 Å) [cuboctahedron]", "Zn1": "2 Rh at 2.58 Å and 10 Zn (4 at 2.58, 4 at 2.83 and 2 at 3.26 Å)", "Zn2": "9 Zn at 2.60 to 2.83 Å and 2 Rh at 2.78 Å", "Zn3": "8 Zn (4 at 2.58, 2 at 2.60 and 2 at 2.63 Å) and 2 Rh at 2.62 Å"}, "shortest_distances_of_other_pairs_Å": {"Rh–Rh": 3.96}, "lowest_mixture_of_other_formulas": [{"formula": "Rh2Zn11", "space_group": "I-43m", "share_of_atoms": 0.867, "formation_energy_eV_per_atom": -0.275, "structure_is_from": "the Materials Project"}, {"formula": "RhZn13", "space_group": "C2/m", "share_of_atoms": 0.133, "formation_energy_eV_per_atom": -0.144, "structure_is_from": "the Materials Project"}], "energy_above_that_mixture_meV_per_atom": 40}, "structure": {"cell": {"a": 6.524, "b": 7.987, "c": 3.962}, "sites": [["Rh", "2a", 0, 0, 0], ["Zn", "4e", 0.25, 0.25, 0], ["Zn", "4h", 0.3, 0, 0.5], ["Zn", "4j", 0, 0.2139, 0.5]], "relaxed_in": "r²SCAN", "before_relaxation": {"source": "a calculated one, made by putting other elements into a structure from the Materials Project or the Crystallography Open Database and relaxing it with the learned potential PET-OMat", "space_group": "Cmmm", "cell": {"a": 6.662, "b": 8.029, "c": 4.031}, "sites": [["Rh", "2a", 0, 0, 0], ["Zn", "4e", 0.25, 0.25, 0], ["Zn", "4h", 0.3018, 0, 0.5], ["Zn", "4j", 0, 0.2126, 0.5]]}}, "notes_on_the_results": {"notes": ["The relaxed crystal is itself among the listed phases, one from Alexandria.", "No lower state came from starting with parallel or opposed spins."]}, "run_times": {"relaxation_and_ground_state": ["The learned potential PET-MAD, first guess at the structure, which DFT may not use (7 atoms): 11 s on 4 vCPUs (AMD EPYC).", "r²SCAN single point, 10 runs: from 7 s (7 atoms, 90 k-points, spin-polarised) to 17 s (14 atoms, 168 k-points, spin-polarised, light settings) on 4 vCPUs (AMD EPYC), summing to 1.7 min.", "r²SCAN single point, 4 runs (14 atoms, spin-polarised, light settings): from 7 s to 9 s (both of those: 192 k-points) on 16 vCPUs (AMD EPYC), summing to 32 s.", "r²SCAN relaxation (7 atoms, 360 k-points, 6 steps): 16 s on 4 vCPUs (AMD EPYC).", "r²SCAN relaxation (7 atoms, 900 k-points, 4 steps): 11 s on 16 vCPUs (AMD EPYC).", "r²SCAN single point with band energies (7 atoms, 448 k-points, bands at 336 k-points): 8 s on 16 vCPUs (AMD EPYC).", "Together these used 22 vCPU-minutes."]}}